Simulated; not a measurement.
{"formula": "Mg4Se3S", "space_group": "R3m", "property": "piezoelectric response", "method": {"name": "r²SCAN+rVV10, from the Berry phases and stresses of strained cells, the Born charges and the vibrations at Γ, at 0 K, with the response to a field in r²SCAN", "program": "dft", "known_error": "In our tests of r²SCAN on three crystals like wurtzite, d₃₃ was 2 to 20% from the measured one, and a soft crystal's coefficients, or those whose electrons' and atoms' parts largely cancel, can be much further off."}, "notes": ["The coefficients are the independent ones of one domain, in Voigt's notation, with x along a and y in the plane of a and b. e is for a held strain, and d for a free crystal. Both change sign in the inverted crystal.", "The remaining notes are on the crystal's structure and ground state.", "The gap in r²SCAN+rVV10 is typically 20 to 30% too narrow, by our tests."], "caution": "The crystal's structure or ground state is in some doubt; see the notes after the results.", "values": {"largest_longitudinal_e_C_per_m2": 0.31, "largest_longitudinal_d_pC_per_N": 5.6, "largest_shear_d_pC_per_N": 9.8, "size_of_hydrostatic_d_pC_per_N": 0.1, "largest_longitudinal_g_mV_m_per_N": 92.9, "largest_thickness_coupling_k2_percent": 1.8, "largest_shear_thickness_coupling_k2_percent": 4.2, "largest_clamped_film_e31f_C_per_m2": 0.27, "largest_harvesting_figure_GPa": 1.3, "e_C_per_m2": {"e15": 0.15, "e22": -0.21, "e31": 0.15, "e33": -0.31}, "d_pC_per_N": {"d15": 5.9, "d22": -3.9, "d31": 2.8, "d33": -5.6}, "elastic_constants_GPa": {"C11": 83.2, "C12": 40.6, "C13": 35.1, "C33": 89.8, "C44": 15.3, "C14": 8.0}}, "structure": {"cell": {"a": 4.14, "c": 40.621}, "sites": [["Mg", "3a", 0, 0, 0], ["Mg", "3a", 0, 0, 0.2483], ["Mg", "3a", 0, 0, 0.4965], ["Mg", "3a", 0, 0, 0.7447], ["Se", "3a", 0, 0, 0.1851], ["Se", "3a", 0, 0, 0.4334], ["Se", "3a", 0, 0, 0.9368], ["S", "3a", 0, 0, 0.6845]], "relaxed_in": "r²SCAN+rVV10", "starting_structure": "a calculated one from the Materials Project"}, "ground_state": {"method": "r²SCAN+rVV10", "program": "dft", "energy_above_hull_meV_per_atom": 39, "magnetic_order": "none"}, "notes_on_the_results": {"notes": ["The longitudinal e is largest in size along c, at −0.31 C/m². Of that, +0.48 comes from the electrons with the atoms held, and −0.79 from the atoms' shifts, to which the vibration at 288 cm⁻¹ (76% Mg and 17% Se, by kinetic energy) gives −0.68.", "A plate's most nearly longitudinal thickness vibration has a coupling k² of up to 1.8%, with the plate's normal along c. Along it, the static permittivity with the cell held is 6.5, and the stiffness against stretching is 90 GPa. A shear thickness vibration's k² is up to 4.2%, with the normal along a. Its motion is along (x, y, z) = (0.00, 0.82, 0.57), with an e of 0.26 C/m² in size and a stiffness at zero field of 26.8 GPa. The static permittivity along that normal is 6.6.", "In a film that its substrate holds in the plane, the transverse coefficient e₃₁,f, which is the charge on its faces for a stretch in the plane, is up to 0.27 C/m² in size, with the film's normal along (x, y, z) = (0.00, −0.94, 0.33). With that normal, e₃₁,f is −0.27 C/m² for any stretch in the plane. Of the −0.27, +0.44 comes from the electrons with the atoms held, and −0.71 from the atoms' shifts. The harvesting figure e₃₁,f²/ε is up to 1.3 GPa, with the normal along (x, y, z) = (0.00, −0.94, 0.33), where the film's relative permittivity is 6.7.", "In size, the largest longitudinal d is 5.6 pC/N, along (x, y, z) = (0.00, −0.94, 0.34). The largest voltage coefficient g of a plate with electrodes on its faces, which is d over the free crystal's permittivity, both along its normal, is 92.9 mV m/N, along c. The largest shear coefficient of any cut is 9.8 pC/N in size, with the field along a, and the shear in a plane that contains the field. The hydrostatic coefficient, which is the polarisation that an equal pressure on all sides gives, is 0.1 pC/N in size. For a field along the polar axis, in whichever sense gives the larger result, the least of the three principal strain coefficients is −2.8 pC/N.", "The remaining notes are on the crystal's structure and ground state.", "Another structure of this formula, one from Alexandria in space group Pmn2_1, lies 11 meV per atom below the crystal."]}, "run_times": {"this_property": ["r²SCAN+rVV10 finite-difference Γ-point phonons with their ground state (8 atoms, 64 k-points): 3.0 min on 4 vCPUs (Intel Xeon Platinum 8259CL).", "r²SCAN DFPT permittivity and Born charges with their ground state (8 atoms, 64 k-points, further k-points of its own for the field's response): 38 s on 4 vCPUs (Intel Xeon 6975P-C).", "r²SCAN+rVV10 single point with Berry-phase polarisation, 5 runs (8 atoms, 6×6×6 k-mesh): 50 s to 2.8 min each on 4 vCPUs, summing to 8.8 min.", "Together these used 50 vCPU-minutes."]}}